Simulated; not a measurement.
{"formula": "Ni2TaGa", "space_group": "Fm-3m", "property": "lattice thermal conductivity", "of": {"temperature_K": 600}, "method": {"name": "the phonons' Boltzmann equation with three-phonon, four-phonon and isotope scattering but none by electrons, and wave-like tunnelling between branches, on forces from r²SCAN", "program": "The DFT code, phono3py 4.13 and FourPhonon 1.3, with our own scripts for the force constants", "known_error": "In our tests near 300 K, some in PBEsol, crystals that were too anharmonic for this method or had imaginary modes came out at 0.3 to 4 times the measured value."}, "notes": ["In r²SCAN the crystal has no gap, or one of under 0.1 eV. Heat that electrons carry, which is most of a good metal's, is left out, and so is their scattering of phonons. In our test, InAs, InSb and black phosphorus, whose calculated gaps are under 0.1 eV, came within 13% of their measured conductivities. Cu, TiC and θ-TaN came within 15% of the lattice's part in published calculations that have that scattering, but W was 4 times as high. Al was about 2 to 3.5 times as high as published even without it.", "The supercells' electrons are smeared by 0.2 eV, which weakens any anomaly that comes from the Fermi surface.", "Wavevectors q are in the reciprocal axes of the conventional cell.", "The values leave out spin–orbit coupling.", "The remaining notes are on the crystal's structure and ground state.", "A real form can lie above another if it is made at high pressure or temperature. DFT can also misrank two forms, as r²SCAN puts rutile above anatase, and hcp Co above bcc."], "caution": "Some of these results are doubtful; see the notes after them.", "structure": {"cell": {"a": 5.922}, "sites": [["Ni", "8c", 0.25, 0.25, 0.25], ["Ta", "4a", 0, 0, 0], ["Ga", "4b", 0.5, 0.5, 0.5]], "relaxed_in": "r²SCAN", "starting_structure": "a measured one from the Crystallography Open Database"}, "values": {"conductivity_W_per_m_K": null}, "ground_state": {"method": "r²SCAN", "program": "dft", "energy_above_hull_meV_per_atom": 37, "magnetic_order": "none"}, "notes_on_the_results": {"notes": ["The conductivity isn't settled, since at 600 K the calculated widths of its phonons are on average 17.1% of their frequencies, counting none as over 100%, and we trust this perturbation theory only up to 8%. Without four-phonon scattering, whose calculated rates are unsure once they are so high, the mean width would be 10.7%. The fitted force constants give no imaginary phonon.", "The solution itself came to 1.10 W/(m K), as a mean over directions. That and the figures below may be far off, and count as no values. In our tests, crystals that were too anharmonic mostly came out at 0.4 to 0.9 times their measured conductivities, but CuI at 4 times. The force constants were fitted to the forces in 72 randomly displaced supercells, without the long-range forces of Born charges, which need a gap.", "The heat capacity is 3.15 MJ/(m³ K). In displacements as large as classical thermal motion's, the cubic forces are 26% of the harmonic ones. The strongest bonds set that figure, which says little of a loosely held atom. Over all the modes, most of which carry little heat, the phonons' widths are on average 17.1% of their frequencies, and would be 10.7% without four-phonon scattering. Four-phonon collisions make 32% of the scattering of those that carry the heat.", "Half of the heat is carried by phonons below 57 cm⁻¹, and nine tenths below 159, in a spectrum that reaches 224 and whose widest gap runs from 184 to 200. Half is carried by free paths of over 1.4 nm, in modes that hold 2.0% of the heat capacity. Half is carried by phonons that are faster than 2.4 km/s, and half by those that live longer than 0.52 ps. These medians follow whichever modes still carry the heat, so more scattering can raise them.", "By frequency, 35% of the heat is carried below 40 cm⁻¹, and from there, in steps of 20 cm⁻¹, the shares are 20, 9, 4, 4, 9, 9 and 8%, with 2% above 180. By branch, counted from the lowest at each wavevector, the first 6 carry 27, 15, 29, 4, 6 and 6%, and the other 6 together 13%.", "These are the 8 modes with the largest shares of the heat on this mesh of 3,375 wavevectors, each with its number of equivalent wavevectors, its frequency, speed and lifetime, and their joint share: branch 3 at q = (2/15, 0, 0), ×6, 32 cm⁻¹, 4.3 km/s, 11 ps, 7.1%; branch 3 at q = (1/15, 1/15, 1/15), ×8, 35 cm⁻¹, 5.2 km/s, 5.3 ps, 7.0%; branch 1 at q = (1/5, 1/15, 1/15), ×24, 26 cm⁻¹, 3.1 km/s, 3.3 ps, 3.3%; branch 3 at q = (1/5, 1/15, 1/15), ×24, 60 cm⁻¹, 4.7 km/s, 1.3 ps, 3.0%; branch 1 at q = (4/15, 2/15, 0), ×24, 30 cm⁻¹, 3.5 km/s, 2.0 ps, 2.3%; branch 3 at q = (2/15, 2/15, 0), ×12, 53 cm⁻¹, 4.8 km/s, 1.7 ps, 2.2%; branch 1 at q = (2/15, 0, 0), ×6, 22 cm⁻¹, 2.9 km/s, 5.8 ps, 1.7%; branch 2 at q = (2/15, 0, 0), ×6, 22 cm⁻¹, 2.9 km/s, 5.8 ps, 1.7%. The modes nearest Γ also stand for the longer waves that the mesh misses, so their shares, and those of the lowest frequencies, depend on the mesh. The four-phonon rates are sampled at random, so the lifetime and share of a mode that is scattered mostly that way can be far off.", "It would be 34% higher without four-phonon scattering, the same with one isotope of each element, and the same by relaxation times. Tunnelling between modes gives 37% of it, or 0.40 W/(m K), which is left out of the shares of the heat above. Tunnelling isn't calculated again for any figure in grains, with one isotope or without four-phonon scattering. Our own correction for the longest sound waves, which phono3py's mesh samples poorly, gives 6% of the conductivity. In grains of 100 nm, whose walls scatter every phonon, it is 1.05 W/(m K), or 95% as much.", "At 600 K its phonons are strongly damped. Heat then also shifts their frequencies, which is left out, and can change the value by a third or more.", "A separate calculation of its harmonic spectrum, by frozen waves, found no imaginary mode at its own wavevectors.", "The remaining notes are on the crystal's structure and ground state.", "The crystal lies 37 meV per atom above another structure of this formula, one from Alexandria in space group P6_3/mmc."]}, "run_times": {"this_property": ["Drawing of randomly displaced supercells: 1 s on 4 vCPUs (Intel Xeon).", "r²SCAN single point, 74 runs: from 28 s (16 atoms, 96 k-points) to 3.5 min (32 atoms, 120 k-points) on 16 vCPUs, summing to 89 min.", "r²SCAN single point, 2 runs (16 atoms, 90 k-points): 1.8 min each on 4 vCPUs (Intel Xeon).", "phono3py and FourPhonon, phonon Boltzmann transport with three-phonon scattering and randomly sampled four-phonon processes, after a fit of force constants to given forces (4 atoms, 3,375 three-phonon q-points): 83 s on 16 vCPUs (AMD EPYC).", "Together these used 24 vCPU-hours."]}}